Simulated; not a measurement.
{"formula": "CaFe2Al9", "space_group": "P6/mmm", "property": "magnetic ground state among collinear orders", "method": {"name": "r²SCAN", "program": "dft", "known_error": "On metals of V to Ni other than oxides and halides in our tests, it told rightly whether a magnet has a net moment or is an antiferromagnet in 82 of 96, made strong magnets' net moments 14% too large on average, and gave moments to 13 of 22 that have no magnetic order. Its competing phases and elements may have used any of our builds. Put on one zero, their energies agreed within 0.13 meV per atom in nine of ten, but about one magnetic run in fifty ended in another state."}, "notes": ["The moments are spins alone, and a site's is that within a sphere whose radius is about 0.4 of its atom's shortest bond.", "r²SCAN puts the magnetic metals Cr, Fe and Co too low in energy beside many of their compounds, so one that has been made can seem unstable, most of all where that element is among its competing phases.", "Plain r²SCAN's moments in the antiferromagnetic metals that we tested were about right where the measured ones are large, but 1 to 2 μB too high where those are about 2 μB or less. Plain r²SCAN also gives moments, small or large, to many metals that have no magnetic order."], "caution": "Some of these results are doubtful; see the notes after them.", "structure": {"cell": {"a": 8.009, "c": 3.702}, "sites": [["Ca", "1a", 0, 0, 0], ["Fe", "2c", "1/3", "2/3", 0], ["Al", "3f", 0.5, 0, 0], ["Al", "6m", 0.2093, 0.4186, 0.5]], "relaxed_in": "r²SCAN", "starting_structure": "a calculated one from the Alexandria database"}, "values": {"magnetic_order": "antiferromagnetic", "kind_of_order_is_decided_in_this_method": true, "net_moment_μB_per_formula_unit": 0.0, "site_moments_μB": {"Fe": [1.03, -1.03]}, "list_of_orders": [{"order": "the ground state's order (spins opposed in none of the Fe–Fe pairs at 3.69 Å and all at 4.63 Å)", "energy_meV_per_magnetic_atom": -37}, {"order": "spins opposed in none of the Fe–Fe pairs at 3.69 Å and 2/3 at 4.63 Å", "energy_meV_per_magnetic_atom": -20}, {"order": "spins opposed in none of the Fe–Fe pairs at 3.69 Å and 1/3 at 4.63 Å", "energy_meV_per_magnetic_atom": -12.7}, {"order": "parallel spins", "energy_meV_per_magnetic_atom": 0}, {"order": "spins opposed in all of the Fe–Fe pairs at 3.69 Å and all at 4.63 Å (0.8 μB on Fe)", "energy_meV_per_magnetic_atom": 58}]}, "ground_state": {"method": "r²SCAN", "program": "dft", "energy_above_hull_meV_per_atom": 19}, "notes_on_the_results": {"notes": ["By their coarse meshes of k-points, the list's energies can be several meV off.", "Spins are parallel out to 3.70 Å, and opposed in all of the Fe–Fe pairs at 4.62 Å and in all at 5.92 Å. The spins form alternating (100) layers, 2.3 to 4.6 Å apart.", "This is the lowest state found from 15 collinear starts. The list's distances and energies, per Fe, are from rougher runs with fewer k-points, on the structure relaxed from parallel spins. With the two compared states relaxed and with the full k-points, this state lies 34 meV per Fe below parallel spins. The list leaves out further states, from +22 up."]}}